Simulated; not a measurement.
{"formula": "Cs2CeNdS4", "space_group": "P-3m1", "property": "Bader charges", "method": {"name": "r²SCAN+rVV10, with Bader's analysis of the density", "program": "our DFT code", "known_error": "In our tests on ten compounds of lanthanides with 4f in the core, our DFT code's charge on the lanthanide was 0.03 to 0.08 e higher than VASP's, and no other element's differed by more."}, "notes": ["A Bader charge is not an oxidation state: in a salt it's usually smaller, and in an alloy it also counts how the atoms share the space.", "Our own script averages the atoms' charges, and gives any maximum of the density on a bond between two like atoms of a non-metal or metalloid to those atoms.", "The remaining notes are on the crystal's structure and ground state.", "Nd is calculated as trivalent, with its 4f electrons held in the core, so their moment and levels are left out. Its PAW file is pslibrary's, regenerated with an added f projector that was set by agreement with VASP.", "r²SCAN leaves the 4f electron of trivalent Ce at the Fermi level, which can make an insulator a metal. A partly filled 4f shell has several states in r²SCAN, and a calculation can end in one that is up to 0.1 eV per atom above the lowest.", "Beside the open 4f shell of trivalent Ce, Eu or Yb, the gap in r²SCAN+rVV10 usually opens at the 4f levels, and was 4 to 8 times too narrow in our tests on five oxides.", "r²SCAN+rVV10 can choose the wrong magnetic order, or give one to a crystal that really has none."], "caution": "The crystal's structure or ground state is in some doubt; see the notes after the results.", "values": {"mean_charges_e": {"Cs": 0.78, "Ce": 1.89, "Nd": 1.97, "S": -1.36}, "mean_basin_volumes_Å3": {"Cs": 36.8, "Ce": 20.7, "Nd": 19.6, "S": 33.7}}, "structure": {"cell": {"a": 4.229, "c": 16.061}, "sites": [["Cs", "2d", "1/3", "2/3", 0.2505], ["Ce", "1a", 0, 0, 0], ["Nd", "1b", 0, 0, 0.5], ["S", "2d", "1/3", "2/3", 0.5941], ["S", "2d", "1/3", "2/3", 0.9054]], "relaxed_in": "r²SCAN+rVV10", "starting_structure": "a calculated one from the Open Quantum Materials Database"}, "ground_state": {"method": "r²SCAN+rVV10", "program": "our DFT code", "energy_above_hull_meV_per_atom": 1, "magnetic_order_without_the_4f_moments_of_Nd": "ferromagnetic", "kind_of_order_is_decided_in_this_method": false}, "notes_on_the_results": {"notes": ["The remaining notes are on the crystal's structure and ground state.", "The magnetic order is undecided, since the lowest states are too close to rank with confidence."]}, "run_times": {"this_property": ["Our DFT code, r²SCAN+rVV10 single point with Bader charges (8 atoms, 288 k-points, spin-polarised): 35 s on 16 vCPUs (Intel Xeon)."]}}